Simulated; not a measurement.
{"formula": "Mn4Ni15Sb", "space_group": "P4/mmm", "property": "magnetic ground state among collinear orders", "method": {"name": "r²SCAN", "program": "dft", "known_error": "On metals of V to Ni other than oxides and halides in our tests, it told rightly whether a magnet has a net moment or is an antiferromagnet in 82 of 96, made strong magnets' net moments 14% too large on average, and gave moments to 13 of 22 that have no magnetic order. Its competing phases and elements may have used any of our builds. Put on one zero, their energies agreed within 0.13 meV per atom in nine of ten, but about one magnetic run in fifty ended in another state."}, "notes": ["The moments are spins alone, and a site's is that within a sphere whose radius is about 0.4 of its atom's shortest bond.", "A label such as Mn1 counts that element's sites, in the structure's order.", "The values with spin–orbit coupling rest on a further run, with no atom moved and the spins started along c. All the others leave it out.", "Moments that are too large can reverse the polarisation's sign, as they do in iron.", "In our tests r²SCAN made most magnetic metals' net moments too large, a few by over half. A weak moment can be several times too large, and even a large one may not be real."], "caution": "Some of these results are doubtful; see the notes after them.", "structure": {"cell": {"a": 3.59, "c": 17.797}, "sites": [["Mn", "2g", 0, 0, 0.206], ["Mn", "2g", 0, 0, 0.4018], ["Ni", "1c", 0.5, 0.5, 0], ["Ni", "2e", 0, 0.5, 0.5], ["Ni", "2h", 0.5, 0.5, 0.2041], ["Ni", "2h", 0.5, 0.5, 0.4017], ["Ni", "4i", 0, 0.5, 0.1068], ["Ni", "4i", 0, 0.5, 0.3034], ["Sb", "1a", 0, 0, 0]], "relaxed_in": "r²SCAN", "starting_structure": "a calculated one from the Alexandria database"}, "values": {"magnetic_order": "ferromagnetic", "kind_of_order_is_decided_in_this_method": false, "net_moment_μB_per_formula_unit": 23.03, "magnetisation_T": 1.17, "site_moments_μB": {"Mn1": 3.57, "Mn2": 3.55, "Ni1": 0.22, "Ni2": 0.74, "Ni3": 0.75, "Ni4": 0.75, "Ni5": 0.49, "Ni6": 0.76}, "spin_polarisation_at_fermi_level_percent": -24, "with_spin_orbit": {"sizes_of_spin_moments_μB": {"Mn": 3.55, "Ni": {"from": 0.19, "to": 0.76}}, "net_spin_moment_μB_per_formula_unit": 22.84}, "without_it_on_the_same_k_points": {"sizes_of_spin_moments_μB": {"Mn": 3.55, "Ni": {"from": 0.19, "to": 0.76}}, "net_spin_moment_μB_per_formula_unit": 22.87}, "list_of_orders": [{"order": "parallel spins", "energy_meV_per_magnetic_atom": 0}, {"order": "spins opposed in none of the Mn1–Mn2 pairs at 3.48 Å, none of the Mn2–Mn2 pairs at 3.50 Å, none of the Mn1–Mn1 pairs at 3.59 Å and all at 7.33 Å", "energy_meV_per_magnetic_atom": 2.0}, {"order": "spins opposed in none of the Mn1–Mn2 pairs at 3.48 Å, all of the Mn2–Mn2 pairs at 3.50 Å, none of the Mn1–Mn1 pairs at 3.59 Å and none at 7.33 Å", "energy_meV_per_magnetic_atom": 27}, {"order": "spins opposed in all of the Mn1–Mn2 pairs at 3.48 Å, none of the Mn2–Mn2 pairs at 3.50 Å, none of the Mn1–Mn1 pairs at 3.59 Å and none at 7.33 Å", "energy_meV_per_magnetic_atom": 61}]}, "ground_state": {"method": "r²SCAN", "program": "dft", "energy_above_hull_meV_per_atom": 10}, "notes_on_the_results": {"notes": ["By their coarse meshes of k-points, the list's energies can be several meV off.", "The polarisation is averaged over about 0.1 eV, and is negative since it favours the minority spin.", "The magnetic order is undecided, since the lowest states are too close to rank with confidence. One of them has opposed spins and no net moment, and the values are for another.", "This is the lowest state found from 26 collinear starts. The list's distances and energies, per magnetic atom, are from rougher runs with fewer k-points, on the structure relaxed from parallel spins. With the full k-points, and relaxed only where that promised a gain, the best other state lies 2.8 meV per magnetic atom higher. The list leaves out further states, from +34 up. The atoms that count as magnetic here are all of the Mn and 2/3 of the Ni."]}}